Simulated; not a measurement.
{"film": "amorphous Ga–Zn oxide (Ga:Zn = 1:1)", "defect": "one added H", "method": "Plane-wave PAW DFT in VASP 6.6.1, with the potentials In_d, Ga_d_GW, Zn, O and H, at 450 eV, in a periodic amorphous cell of about 72 metal atoms, made self-consistent at the one k-point (¼, ¼, ¼). Each run begins with a rough one in PBEsol, which in a charged cell gives a BRMIX warning, as it starts from neutral atoms. Every run is a single point at a structure that r²SCAN relaxed in our DFT code, in a cell that a learned potential had quenched. A defect's structure is a minimum from a search about one site. It needn't be the lowest there, nor its charge the stable one. The cell has one defect for about 100 O, and a uniform background cancels any charge. Its O are matched to the perfect film's by the least movement, which also names any vacant site, and a distance from the defect is from the nearest of that site and its H. r²SCAN and LAK are meta-GGAs, and HSE06 is a screened hybrid. A shift is a core electron's binding energy, as XPS sees it, less its element's mean in the perfect cell. An initial-state shift has no hole, and is that of the depth of r²SCAN's 1s level, for the metals too. A shift with the hole comes from the cost in total energy of taking an electron from one atom's O 1s, In 3d, Ga 2p or Zn 2p shell and out of the cell, while the valence electrons relax, without spin, and the atoms and the other core electrons are held. That cost less the 1s level's depth is set against its mean over eight O, or two atoms of that metal, drawn at random from the perfect cell, and the difference is added to the initial-state shift. A defect's cell is aligned with the perfect one on the levels of the half of the atoms that lie furthest from the defect. The atoms described are any hydroxyl's O, the nearest metal to any H on metal and, where electrons are trapped, the nearby metal or pair of metals whose spheres gain most s electrons in r²SCAN. Beside an H, those must also match the metals that hold the electrons in our DFT code. If that leaves no O or no metal, the most changed one is added, which is that within 4 Å whose 1s level the defect moves most, up or down. In, Ga and Zn count as bonded to O within 2.65, 2.35 and 2.5 Å, and to H within 2.45, 2.2 and 2.25, and H to O within 1.3.", "film's_making": "The film is modelled by 8 cubic, periodic and stoichiometric cells of 162 atoms, with no surface and no hydrogen of their own. A learned potential cooled each from a melt, at 10 K/ps from 1,900 to 700 K, at no pressure. r²SCAN relaxed the cells to zero pressure, though a cube keeps a shear stress of about 1 GPa, and aged them: it put a vacancy (neutral, and +2) or a proton at each O, or a hydride beside each metal atom, relaxed, undid that and relaxed again, and kept any form that was over 0.04 eV lower with no O–O or metal–metal bond. A wider search can still find lower ones. A sputtered or ALD film isn't made so, and its structure may differ.", "known_errors": "An initial-state shift can have the wrong sign beside a defect: in our first 450 or so defects, r²SCAN's hole added 0.4 to 1.0 eV at a hydroxyl, and took 0.3 to 1.0 eV from a metal with trapped electrons, 0.2 ± 0.1 from a hydride's metal and 0.1 ± 0.2 from an O beside a vacancy. Beside a charged defect that was alone, with no free carriers, the shifts would be roughly 0.2 eV higher for each positive charge and lower for each negative one, which can be 100% of them, and that isn't added. The few drawn atoms leave the zero of the shifts with a hole unsure by about 0.04 eV, or 8% of a shift of 0.5 eV. In five defects' cells, a cutoff of 600 eV or four k-points moved r²SCAN's shifts by at most 0.01 eV, or 2% of their mean size. Between gases, such shifts were within about 5% of those of PySCF with all electrons, though each metal had only two or three gases. No larger cell was tried, and no second code has repeated a film.", "lab_check": "Against hydroxyls' measured O 1s shifts in eight crystalline hydroxides and oxyhydroxides, r²SCAN's were 14% (0.16 eV) off on average, mostly too small, which passes our bar of 25%. LAK's and HSE06's were 12% off. In amorphous InGaZnO₄, ZnGa₂O₄ and ZnAl₂O₄, seven separations of O 1s from a metal's line, less the same in that metal's own oxide, were 92% (0.23 eV) off in r²SCAN, which misses that bar, though the sources themselves scatter by 0.1 to 0.3 eV. The shifts of metal–metal bonds in GaSe and InSe had the right sign and were 33% too small, but are too few for a test. No shift at a vacancy or a hydride was checked.", "series": "XPS shifts: added H atoms in amorphous Ga–Zn oxide (Ga:Zn = 1:1)", "cell": {"name": "cell 7, site 150", "atoms_with_no_defect": "Ga36 Zn36 O90", "side_Å": 12.69, "film's_density_g/cm³": 5.17}, "charge": "−1", "hydrogen_is": "H on metal", "atoms_within_4_Å_of_the_defect_or_described_below,_by_their_numbers_in_this_cell,_xyz_in_Å": "H 162: 0.00 0.00 0.00; Zn 68: 0.05 -0.25 -1.66; Ga 3: -0.18 1.75 0.37; O 160: -1.12 1.86 -1.26; O 119: 0.79 1.25 2.05; O 158: 1.40 -1.88 1.30; O 96: 1.60 2.15 -0.26; O 150: -1.90 -0.86 -1.73; O 133: -2.06 1.63 1.31; O 88: 0.96 -2.15 -2.00; Zn 65: 1.97 -2.42 -0.43; Zn 36: -2.77 0.85 -1.31; Ga 23: 2.44 1.62 1.26; O 129: 1.41 0.38 -2.88; Zn 49: -2.03 -2.61 -0.85; Zn 43: 0.13 -3.14 1.81; O 154: 3.40 0.06 1.30; Ga 17: 0.13 0.74 3.65; O 111: -0.72 -3.69 0.10; O 120: -0.43 3.68 1.03; Ga 1: 2.74 -1.31 2.37; Ga 4: -2.83 0.67 2.64", "about_this_form": ["This form came from a search for H on metal, which usually isn't the lowest at this charge: in r²SCAN a hydroxyl beside a metal–metal bond is often lower."], "atoms": [{"line": "O 1s of atom 160", "is": "the most changed O within 4 Å", "neighbours_(and_how_many_O_each_metal_has)": "Ga at 1.86 Å (5 O), Ga at 1.88 Å (5 O), Zn at 1.94 Å (4 O), Zn at 2.45 Å (4 O)", "from_the_defect_Å": 2.51, "in_the_perfect_film": "Ga at 1.86 Å (5 O), Zn at 1.98 Å (4 O), Ga at 1.98 Å (5 O), Zn at 2.22 Å (4 O)", "moved_from_there_Å": 0.34, "initial-state_shift_in_r²SCAN_eV": -0.84, "of_which_the_change_from_the_perfect_film_eV": -0.84, "shift_with_the_hole_eV": {"r²SCAN": -0.8, "LAK": -0.85, "HSE06": -0.84}}, {"line": "Zn 2p of atom 68", "is": "the nearest metal to an H on metal", "neighbours": "O at 1.93, 2.04, 2.13 and 2.45 Å; H at 1.68 Å; nearest metal Ga at 2.86 Å", "from_the_defect_Å": 1.68, "in_the_perfect_film": "O at 1.89, 1.96, 2.07 and 2.22 Å; nearest metal Zn at 3.03 Å", "moved_from_there_Å": 0.38, "initial-state_shift_in_r²SCAN_eV": -0.15, "of_which_the_change_from_the_perfect_film_eV": -0.53, "shift_with_the_hole_eV": {"r²SCAN": -0.47, "LAK": -0.51, "HSE06": -0.54}}], "other_atoms_within_4_Å": {"columns": "the atom (and its neighbours), its distance from the defect in Å, its initial-state shift in r²SCAN, and the change in that from the perfect film, in eV", "rows": ["Ga 3 (5 O and 1 H, was 5 O) 1.80 -0.33 -0.42", "O 119 (Ga3) 2.53 -0.20 -0.49", "O 158 (GaZn2) 2.68 -0.49 -0.10", "O 96 (Ga2Zn) 2.69 -0.80 -0.26", "O 150 (Zn4) 2.71 -0.19 -0.33", "O 133 (Ga3) 2.94 0.10 -0.21", "O 88 (GaZn3, was GaZn2) 3.09 -0.44 -0.11", "Zn 65 (4 O) 3.15 -0.21 -0.04", "Zn 36 (4 O) 3.18 -0.12 -0.33", "Ga 23 (4 O) 3.19 -0.25 -0.22", "O 129 (GaZn2) 3.23 -0.79 -0.31", "Zn 49 (4 O) 3.42 0.05 -0.04", "Zn 43 (4 O) 3.63 -0.18 0.03", "O 154 (Ga3) 3.64 -0.03 -0.07", "Ga 17 (4 O) 3.72 -0.10 -0.13", "O 111 (GaZn2) 3.76 -0.27 -0.01", "O 120 (Ga3) 3.84 -0.27 -0.48", "Ga 1 (4 O) 3.86 -0.45 -0.06", "Ga 4 (4 O) 3.93 -0.03 -0.08"]}, "initial-state_shifts_in_r²SCAN_of_the_cell's_90_O": {"mean_change_from_the_perfect_film_of_the_11_within_4_Å_eV": -0.29, "greatest_eV": {"here": 0.77, "at_the_same_sites_in_the_perfect_film": 0.78}, "number_over_+0.8_eV": {"here": 0, "at_the_same_sites_in_the_perfect_film": 0}}, "rough_addition_to_the_shifts_beside_the_defect_if_it_were_alone,_with_no_background_or_free_carriers,_as_a_point_charge_in_the_film's_calculated_static_permittivity_eV": -0.24, "mean_seconds_for_one_hole_on_16_vCPUs,_with_the_last_two_starting_from_r²SCAN's_orbitals": {"the start in PBEsol": 306, "r²SCAN": 349, "LAK": 360, "HSE06": 3188}, "run_times": ["r²SCAN ground state, with core levels and field gradients, in VASP, 2 runs (162 to 163 atoms): 479 to 645 s each on 16 vCPUs (AMD EPYC).", "single points with a core hole in r²SCAN, then LAK, then HSE06, in VASP, 2 runs (163 atoms): 4,145 to 4,265 s each on 16 vCPUs (AMD EPYC).", "LAK ground state, with core levels and field gradients, in VASP (163 atoms): 759 s on 16 vCPUs (AMD EPYC).", "HSE06 ground state, with core levels and field gradients, in VASP (163 atoms): 2,973 s on 16 vCPUs (AMD EPYC)."]}